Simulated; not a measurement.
{"formula": "Ba2CrPuO6", "space_group": "Fm-3m", "property": "magnetic ground state among collinear orders", "method": {"name": "r²SCAN+U (U = 1 eV on Cr and 1 eV on Pu)", "program": "dft", "known_error": "On oxides and halides with a U in our tests, it told rightly whether a magnet has a net moment or is an antiferromagnet in 158 of 184, missed measured ordered moments by 0.3 μB on average, and gave an order to 10 of 11 that really have none."}, "notes": ["The moments are spins alone, and a site's is that within a sphere whose radius is about 0.4 of its atom's shortest bond.", "The values with spin–orbit coupling rest on a further run, with no atom moved and the spins started along c. All the others leave it out. A small change in an actinide's spin doesn't show that the coupling matters little.", "The moments on plutonium are the spins alone, without the orbital moment, which opposes the spin and is usually as large or larger. The real moments on plutonium, and their order, may be quite different, or they may vanish.", "In our tests on oxides, the gap in r²SCAN with a U missed measured ones by 0.5 eV on average, and was about as often too wide as too narrow."], "caution": "Some of these results are doubtful; see the notes after them.", "values": {"magnetic_order": "ferrimagnetic", "kind_of_order_is_decided_in_this_method": true, "net_moment_μB_per_formula_unit": 0.0, "site_moments_μB": {"Cr": 2.45, "Pu": -2.7}, "with_spin_orbit": {"sizes_of_spin_moments_μB": {"Cr": 2.45, "Pu": 2.51}, "net_spin_moment_μB_per_formula_unit": 0.17}, "without_it_on_the_same_k_points": {"sizes_of_spin_moments_μB": {"Cr": 2.45, "Pu": 2.7}, "net_spin_moment_μB_per_formula_unit": 0.0}, "list_of_orders": [{"order": "the ground state's order (spins opposed in all of the Cr–Pu pairs at 4.15 Å)", "energy_meV_per_magnetic_atom": -31}, {"order": "spins opposed in 2/3 of the Cr–Pu pairs at 4.15 Å", "energy_meV_per_magnetic_atom": -23}, {"order": "spins opposed in half of the Cr–Pu pairs at 4.15 Å", "energy_meV_per_magnetic_atom": -17.1}, {"order": "spins opposed in 1/3 of the Cr–Pu pairs at 4.15 Å", "energy_meV_per_magnetic_atom": -12.9}, {"order": "parallel spins", "energy_meV_per_magnetic_atom": 0}]}, "structure": {"cell": {"a": 8.291}, "sites": [["Ba", "8c", 0.25, 0.25, 0.25], ["Cr", "4a", 0, 0, 0], ["Pu", "4b", 0.5, 0.5, 0.5], ["O", "24e", 0.2429, 0, 0]], "relaxed_in": "r²SCAN+U (U = 1 eV on Cr and 1 eV on Pu)", "starting_structure": "a calculated one from the Open Quantum Materials Database"}, "ground_state": {"method": "r²SCAN+U", "program": "dft", "energy_above_hull_meV_per_atom": 10}, "notes_on_the_results": {"notes": ["By their coarse meshes of k-points, the list's energies can be several meV off.", "Spins are opposed in all of the Cr–Pu pairs at 4.15 Å and in none of the Cr–Cr pairs at 5.86 Å. The pairs that O bridges at over 140° are Cr–O–Pu at 4.15 Å (180°), all opposed.", "This is the lowest state found from seven collinear starts. The list's distances and energies, per Cr or Pu atom, are from rougher runs with fewer k-points, on the structure relaxed from parallel spins. With the two compared states relaxed and with the full k-points, this state lies 35 meV per Cr or Pu atom below parallel spins. The list leaves out the state without moments, which lies at +2263.", "An order of the f orbitals shifts atoms by up to 0.02 Å, which is averaged out in the structure that is given.", "The electrons with a U may settle in several states, and this is the lowest that a search found in this cell. The orbitals with a U have less symmetry than the starting structure, and the atoms were free to follow. A run that starts from free atoms' orbitals, with high parallel spins, ends instead in a metal. That lies 49 meV per atom above the lowest state that a search of the orbitals finds, with both on a starting guess that a learned potential had relaxed and DFT hadn't."]}}